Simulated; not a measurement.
{"formula": "Mn4Rh5Zn", "space_group": "P4/mmm", "property": "orbital make-up of the electronic states", "method": {"name": "r²SCAN, with Löwdin's projections of the states", "program": "our DFT code", "known_error": "In our tests on 61 crystals, our DFT code and VASP agreed within 0.05 eV on a centre and 1 point on a share nine times in ten, but another choice of orbitals often changes a share by 10 to 60% of itself, and typically moves a centre by 0.1 eV, or by 0.3 for an early metal's d and 0.7 for a metal's p."}, "notes": ["Our DFT code projects the states on free atoms' orbitals, made orthogonal by Löwdin's method, and our own script averages over energy, so counts and shares are approximate.", "A shell's centre is the mean energy of the middle 80% of its filled states, over all its element's atoms, and its marks are the means around their 10% and 90% points. Its count includes its share of the bonds, so a formally empty shell has one too.", "In our tests against measurement (in arXiv:1505.05245 and arXiv:2007.11150), r²SCAN put the d states of Zn and Cd 1.6 to 3.2 eV too high.", "Energies are from the Fermi level, and states are counted down to −12 eV, or −17 for Zn 3d. A shell may have gaps between its marks, so its centre is a mean and needn't be a level. Weight in a distant band can pull a mark far out, and the centre too.", "Densities of states are of both spins, and are converged to about 5%, except beside narrow peaks and in dips. Those at the Fermi level are averaged over about 0.1 eV, so beside a steep edge they take in its tail.", "The rest of the states lies in shells that aren't named, such as most elements' outer s, or in no orbital, as between the atoms. Most metals' empty p shells aren't projected on, so their neighbours' counts and shares take in part of that weight.", "The remaining notes are on the crystal's structure and ground state.", "r²SCAN can give a metal moments that are too large, or that the real one lacks, and can choose the wrong order.", "r²SCAN's large moments on Mn made several metals' volumes over 5% too large in our tests."], "values": {"filled_shells": {"Mn 3d": {"electrons_per_atom": 5.5, "centre_eV": -2.62, "lower_mark_eV": -4.5, "upper_mark_eV": -0.8}, "Rh 4d": {"electrons_per_atom": 8.5, "centre_eV": -2.48, "lower_mark_eV": -4.6, "upper_mark_eV": -0.7}, "Zn 3d": {"electrons_per_atom": 10.0, "centre_eV": -6.92, "lower_mark_eV": -7.2, "upper_mark_eV": -6.0}}, "states_at_the_fermi_level_per_eV_per_atom": 0.71, "mean_states_per_eV_per_atom_in_ranges_from_the_fermi_level": {"−1.5 to 0 eV": 1.27, "−0.3 to 0 eV": 0.85, "0 to 0.3 eV": 0.65, "0 to 1.5 eV": 0.35}, "shares_at_the_fermi_level_percent": {"Rh 4d": 56, "Mn 3d": 30, "the rest": 14}, "states_at_the_fermi_level_per_eV_per_atom_of_its_element": {"Mn 3d": 0.53, "Rh 4d": 0.79, "Zn 3d": 0.02}}, "structure": {"cell": {"a": 3.028, "c": 14.973}, "sites": [["Mn", "2g", 0, 0, 0.1009], ["Mn", "2g", 0, 0, 0.3022], ["Rh", "1c", 0.5, 0.5, 0], ["Rh", "2h", 0.5, 0.5, 0.2008], ["Rh", "2h", 0.5, 0.5, 0.4015], ["Zn", "1b", 0, 0, 0.5]], "relaxed_in": "r²SCAN", "starting_structure": "a calculated one from the Alexandria database"}, "ground_state": {"method": "r²SCAN", "program": "our DFT code", "energy_above_hull_meV_per_atom": 3, "magnetic_order": "antiferromagnetic"}, "notes_on_the_results": {"notes": ["Within 1.5 eV of the Fermi level the density of states, per eV and atom and averaged over about 0.1 eV, is highest (2.26) at the lower end of that range. Within 1.5 eV of the Fermi level it is lowest (0.18) at +1.00 eV."]}, "run_times": {"this_property": ["Our DFT code, r²SCAN single point with density of states (20 atoms, 432 k-points, 1,452-point k-mesh for the density of states, spin-polarised): 2.7 min on 16 vCPUs (AMD EPYC)."]}}